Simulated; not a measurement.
{"formula": "Sr2MgZn3Ge4", "space_group": "P-4m2", "property": "Bader charges", "method": {"name": "r²SCAN, with Bader's analysis of the density", "program": "our DFT code", "known_error": "In our tests on over 100 crystals, our DFT code's and VASP's mean charges of an element differed by 0.01 e in the median, and by about 0.3 e at most, in perchlorates, where our DFT code's match a calculation with all the electrons."}, "notes": ["Sites are numbered by element in the order of the structure's list, and are given only where an element's atoms differ by 0.05 e or more.", "A Bader charge is not an oxidation state: in a salt it's usually smaller, and in an alloy it also counts how the atoms share the space.", "Our own script averages the atoms' charges, and gives any maximum of the density on a bond between two like atoms of a non-metal or metalloid to those atoms.", "Electrons between the atoms, as in an electride, count as an atom's unless the density has a maximum there."], "values": {"mean_charges_e": {"Sr": 1.39, "Mg": 1.55, "Zn": 0.01, "Ge": -1.09}, "charges_of_unlike_sites_e": {"Ge1": -0.58, "Ge2": -0.57, "Ge3": -1.6}, "mean_basin_volumes_Å3": {"Sr": 19.2, "Mg": 6.7, "Zn": 17.6, "Ge": 27.8}}, "structure": {"cell": {"a": 4.39, "c": 10.852}, "sites": [["Sr", "2g", 0, 0.5, 0.2576], ["Mg", "1a", 0, 0, 0], ["Zn", "1b", 0.5, 0.5, 0], ["Zn", "2g", 0, 0.5, 0.6304], ["Ge", "1c", 0.5, 0.5, 0.5], ["Ge", "1d", 0, 0, 0.5], ["Ge", "2g", 0, 0.5, 0.8593]], "relaxed_in": "r²SCAN", "starting_structure": "a calculated one from the Alexandria database"}, "ground_state": {"method": "r²SCAN", "program": "our DFT code", "energy_above_hull_meV_per_atom": 1, "magnetic_order": "none"}, "run_times": {"this_property": ["Our DFT code, r²SCAN single point with Bader charges (10 atoms, 432 k-points): 41 s on 4 vCPUs (AMD EPYC)."]}}